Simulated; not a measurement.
{"material": "amorphous Lu₀.₉Zr₀.₁O₁.₅₅ on GaN", "family": "amorphous insulators on GaN and silicon carbide", "design": {"channel": "GaN", "host": "Lu", "guest": "Zr", "share": 0.1, "nitrogen": 0}, "what": "one periodic stack of amorphous Lu₀.₉Zr₀.₁O₁.₅₅ and GaN(0001), with two interfaces", "formula": "Ga120Lu36Zr4H18N120O71", "method": "Quenched from the melt with the learned potential PET-MAD, and partly relaxed in r²SCAN with the channel's inner planes held. The barriers use this stack's line-up, HSE06 edges for the channel, and dielectric-dependent PBE0 edges for the vibrating glass. The channel is two mirrored halves, whose backs are capped with hydrogen and face each other across a gap.", "check_against_measurements": {"summary": "Barriers for holes were compared with 18 photoemission values from three groups, mostly of simple oxides on GaN. A change of insulator within one group's values was 0.63 eV off, against 1.03 eV for predicting no change, but among the metal oxides alone it was hardly better than predicting no change. Barriers for electrons failed the same check (1.6 eV off, no better than no change), and oxynitrides, the interface's own dipole and the other properties are unchecked.", "properties": {"barrier for holes": {"bar": "missed, with an error in a change of 0.63 eV, where 0.5 was allowed and predicting no change gives 1.03", "least_change_taken_as_resolved": "0.65 eV"}}, "failed": {"barrier for electrons": "an error in a change of 1.63 eV, against a bar of 0.50 and 1.60 for predicting no change"}}, "known_limit": "Against 12 measured cases on GaN and SiC, ten of this method's conduction edges were within about 0.8 eV, as often high as low. MgO's was about 3 eV too low, and that of an oxide of Al and Ti 1.5 eV too high. So a change in the barrier for electrons between insulators was no better than predicting none.", "caveats": ["By our own rule, a cell is partly crystallised if its cations' strongest Bragg peak is over half a perfect crystal's. Glassy ones have 0.15 to 0.4 of it, and some lie between.", "The hybrid's gaps of these glasses can miss those of real films by about 2 eV either way. Silica's is 9.9 eV against a measured 8.9 (Afanas'ev and Stesmans, 2000), and MgO's barriers on GaN are 2.3 eV for holes and 0.1 for electrons, against a measured 1.2 and 2.8 (Supardan and colleagues, 2019)."], "quench_ps": 13.8, "partly_crystallised": false, "strongest_bragg_peak_of_the_cations": 0.341, "barriers_ev": {"electrons": 1.301, "holes": 1.333}, "r2scan_gap_at_one_k_point_ev": 2.192, "largest_force_left_ev_angstrom": 0.138, "structure_from_learned_potential": {"lattice_angstrom": [[9.567, 5.524, 0.0], [-9.567, 5.524, 0.0], [0.0, 0.0, 44.98]], "sites_fractional": [["Ga", 0.9993, 0.5014, 0.6247], ["Ga", 0.1685, 0.8373, 0.6227], ["Ga", 0.0072, 0.0043, 0.6227], ["Ga", 0.1694, 0.335, 0.624], ["Ga", 0.3293, 0.6653, 0.6244], ["Ga", 0.3381, 0.1749, 0.6215], ["Ga", 0.5014, 0.5058, 0.6216], ["Ga", 0.6698, 0.8372, 0.6246], ["Ga", 0.4998, 0.0024, 0.624], ["Ga", 0.6671, 0.3343, 0.623], ["Ga", 0.834, 0.67, 0.6239], ["Ga", 0.8377, 0.1682, 0.6247], ["N", 0.1646, 0.6675, 0.6096], ["N", 0.3362, 0.0046, 0.6091], ["N", 0.1692, 0.1712, 0.6081], ["N", 0.3319, 0.5026, 0.6089], ["N", 0.5002, 0.8337, 0.6108], ["N", 0.5054, 0.3402, 0.6084], ["N", 0.6698, 0.673, 0.6091], ["N", 0.8365, 0.0022, 0.6102], ["N", 0.6699, 0.1669, 0.6099], ["N", 0.8347, 0.5026, 0.6098], ["N", 0.0005, 0.8345, 0.6092], ["N", 0.0012, 0.3356, 0.6105], ["Ga", 0.1662, 0.6663, 0.5662], ["Ga", 0.3339, 0.0004, 0.5658], ["Ga", 0.1668, 0.1675, 0.5654], ["Ga", 0.3326, 0.5003, 0.5658], ["Ga", 0.5, 0.833, 0.5667], ["Ga", 0.5011, 0.3343, 0.5654], ["Ga", 0.6675, 0.668, 0.5659], ["Ga", 0.8335, 0.0002, 0.5664], ["Ga", 0.6673, 0.1665, 0.5663], ["Ga", 0.8339, 0.5005, 0.5663], ["Ga", 0.9998, 0.8332, 0.5659], ["Ga", 0.0002, 0.3337, 0.5666], ["N", 0.0, 0.5, 0.5518], ["N", 0.1667, 0.8333, 0.5518], ["N", 0.0, 0.0, 0.5518], ["N", 0.1667, 0.3333, 0.5518], ["N", 0.3333, 0.6667, 0.5518], ["N", 0.3333, 0.1667, 0.5518], ["N", 0.5, 0.5, 0.5518], ["N", 0.6667, 0.8333, 0.5518], ["N", 0.5, 0.0, 0.5518], ["N", 0.6667, 0.3333, 0.5518], ["N", 0.8333, 0.6667, 0.5518], ["N", 0.8333, 0.1667, 0.5518], ["Ga", 0.0, 0.5, 0.5083], ["Ga", 0.1667, 0.8333, 0.5083], ["Ga", 0.0, 0.0, 0.5083], ["Ga", 0.1667, 0.3333, 0.5083], ["Ga", 0.3333, 0.6667, 0.5083], ["Ga", 0.3333, 0.1667, 0.5083], ["Ga", 0.5, 0.5, 0.5083], ["Ga", 0.6667, 0.8333, 0.5083], ["Ga", 0.5, 0.0, 0.5083], ["Ga", 0.6667, 0.3333, 0.5083], ["Ga", 0.8333, 0.6667, 0.5083], ["Ga", 0.8333, 0.1667, 0.5083], ["N", 0.1667, 0.6667, 0.4941], ["N", 0.3333, 1.0, 0.4941], ["N", 0.1667, 0.1667, 0.4941], ["N", 0.3333, 0.5, 0.4941], ["N", 0.5, 0.8333, 0.4941], ["N", 0.5, 0.3333, 0.4941], ["N", 0.6667, 0.6667, 0.4941], ["N", 0.8333, 1.0, 0.4941], ["N", 0.6667, 0.1667, 0.4941], ["N", 0.8333, 0.5, 0.4941], ["N", 0.0, 0.8333, 0.4941], ["N", 1.0, 0.3333, 0.4941], ["Ga", 0.1667, 0.6667, 0.4506], ["Ga", 0.3333, 1.0, 0.4506], ["Ga", 0.1667, 0.1667, 0.4506], ["Ga", 0.3333, 0.5, 0.4506], ["Ga", 0.5, 0.8333, 0.4506], ["Ga", 0.5, 0.3333, 0.4506], ["Ga", 0.6667, 0.6667, 0.4506], ["Ga", 0.8333, 1.0, 0.4506], ["Ga", 0.6667, 0.1667, 0.4506], ["Ga", 0.8333, 0.5, 0.4506], ["Ga", 0.0, 0.8333, 0.4506], ["Ga", 1.0, 0.3333, 0.4506], ["N", 0.0, 0.5, 0.4363], ["N", 0.1667, 0.8333, 0.4363], ["N", 0.0, 0.0, 0.4363], ["N", 0.1667, 0.3333, 0.4363], ["N", 0.3333, 0.6667, 0.4363], ["N", 0.3333, 0.1667, 0.4363], ["N", 0.5, 0.5, 0.4363], ["N", 0.6667, 0.8333, 0.4363], ["N", 0.5, 0.0, 0.4363], ["N", 0.6667, 0.3333, 0.4363], ["N", 0.8333, 0.6667, 0.4363], ["N", 0.8333, 0.1667, 0.4363], ["Ga", 0.0, 0.5, 0.3928], ["Ga", 0.1667, 0.8333, 0.3928], ["Ga", 0.0, 0.0, 0.3928], ["Ga", 0.1667, 0.3333, 0.3928], ["Ga", 0.3333, 0.6667, 0.3928], ["Ga", 0.3333, 0.1667, 0.3928], ["Ga", 0.5, 0.5, 0.3928], ["Ga", 0.6667, 0.8333, 0.3928], ["Ga", 0.5, 0.0, 0.3928], ["Ga", 0.6667, 0.3333, 0.3928], ["Ga", 0.8333, 0.6667, 0.3928], ["Ga", 0.8333, 0.1667, 0.3928], ["N", 0.1667, 0.6667, 0.3786], ["N", 0.3333, 1.0, 0.3786], ["N", 0.1667, 0.1667, 0.3786], ["N", 0.3333, 0.5, 0.3786], ["N", 0.5, 0.8333, 0.3786], ["N", 0.5, 0.3333, 0.3786], ["N", 0.6667, 0.6667, 0.3786], ["N", 0.8333, 1.0, 0.3786], ["N", 0.6667, 0.1667, 0.3786], ["N", 0.8333, 0.5, 0.3786], ["N", 0.0, 0.8333, 0.3786], ["N", 1.0, 0.3333, 0.3786], ["H", 0.3333, 1.0, 0.3559], ["H", 0.1667, 0.1667, 0.3559], ["H", 0.3333, 0.5, 0.3559], ["H", 0.5, 0.8333, 0.3559], ["H", 0.6667, 0.6667, 0.3559], ["H", 0.6667, 0.1667, 0.3559], ["H", 0.8333, 0.5, 0.3559], ["H", 0.0, 0.8333, 0.3559], ["H", 1.0, 0.3333, 0.3559], ["Ga", 0.9968, 0.4998, 0.9995], ["Ga", 0.1665, 0.8367, 0.0021], ["Ga", 0.9969, 0.9994, 0.998], ["Ga", 0.1653, 0.3279, 0.0001], ["Ga", 0.3291, 0.6672, 0.0096], ["Ga", 0.3331, 0.163, 0.9987], ["Ga", 0.495, 0.4983, 0.9992], ["Ga", 0.6598, 0.8308, 0.9996], ["Ga", 0.5037, 0.007, 0.0012], ["Ga", 0.6635, 0.3361, 0.0005], ["Ga", 0.826, 0.6656, 0.0006], ["Ga", 0.831, 0.1695, 0.9982], ["N", 0.1619, 0.6664, 0.0155], ["N", 0.3343, 0.0001, 0.0154], ["N", 0.1651, 0.1619, 0.014], ["N", 0.3292, 0.499, 0.0147], ["N", 0.497, 0.8357, 0.0151], ["N", 0.494, 0.3326, 0.0142], ["N", 0.6603, 0.6652, 0.0147], ["N", 0.8289, 0.9999, 0.0127], ["N", 0.6686, 0.1719, 0.015], ["N", 0.8326, 0.5021, 0.0144], ["N", 0.9959, 0.8329, 0.0139], ["N", 0.0005, 0.3345, 0.0137], ["Ga", 0.1636, 0.6663, 0.0592], ["Ga", 0.3339, 0.0009, 0.0581], ["Ga", 0.1665, 0.1651, 0.0573], ["Ga", 0.3331, 0.4974, 0.0588], ["Ga", 0.5022, 0.836, 0.059], ["Ga", 0.499, 0.3327, 0.0574], ["Ga", 0.6659, 0.6663, 0.0577], ["Ga", 0.8336, 0.0008, 0.0567], ["Ga", 0.6681, 0.1681, 0.0578], ["Ga", 0.8331, 0.5002, 0.0577], ["Ga", 0.9988, 0.8337, 0.0575], ["Ga", 0.9998, 0.3332, 0.0571], ["N", 0.0, 0.5, 0.072], ["N", 0.1667, 0.8333, 0.072], ["N", 0.0, 0.0, 0.072], ["N", 0.1667, 0.3333, 0.072], ["N", 0.3333, 0.6667, 0.072], ["N", 0.3333, 0.1667, 0.072], ["N", 0.5, 0.5, 0.072], ["N", 0.6667, 0.8333, 0.072], ["N", 0.5, 0.0, 0.072], ["N", 0.6667, 0.3333, 0.072], ["N", 0.8333, 0.6667, 0.072], ["N", 0.8333, 0.1667, 0.072], ["Ga", 0.0, 0.5, 0.1155], ["Ga", 0.1667, 0.8333, 0.1155], ["Ga", 0.0, 0.0, 0.1155], ["Ga", 0.1667, 0.3333, 0.1155], ["Ga", 0.3333, 0.6667, 0.1155], ["Ga", 0.3333, 0.1667, 0.1155], ["Ga", 0.5, 0.5, 0.1155], ["Ga", 0.6667, 0.8333, 0.1155], ["Ga", 0.5, 0.0, 0.1155], ["Ga", 0.6667, 0.3333, 0.1155], ["Ga", 0.8333, 0.6667, 0.1155], ["Ga", 0.8333, 0.1667, 0.1155], ["N", 0.1667, 0.6667, 0.1297], ["N", 0.3333, 1.0, 0.1297], ["N", 0.1667, 0.1667, 0.1297], ["N", 0.3333, 0.5, 0.1297], ["N", 0.5, 0.8333, 0.1297], ["N", 0.5, 0.3333, 0.1297], ["N", 0.6667, 0.6667, 0.1297], ["N", 0.8333, 1.0, 0.1297], ["N", 0.6667, 0.1667, 0.1297], ["N", 0.8333, 0.5, 0.1297], ["N", 0.0, 0.8333, 0.1297], ["N", 1.0, 0.3333, 0.1297], ["Ga", 0.1667, 0.6667, 0.1732], ["Ga", 0.3333, 1.0, 0.1732], ["Ga", 0.1667, 0.1667, 0.1732], ["Ga", 0.3333, 0.5, 0.1732], ["Ga", 0.5, 0.8333, 0.1732], ["Ga", 0.5, 0.3333, 0.1732], ["Ga", 0.6667, 0.6667, 0.1732], ["Ga", 0.8333, 1.0, 0.1732], ["Ga", 0.6667, 0.1667, 0.1732], ["Ga", 0.8333, 0.5, 0.1732], ["Ga", 0.0, 0.8333, 0.1732], ["Ga", 1.0, 0.3333, 0.1732], ["N", 0.0, 0.5, 0.1875], ["N", 0.1667, 0.8333, 0.1875], ["N", 0.0, 0.0, 0.1875], ["N", 0.1667, 0.3333, 0.1875], ["N", 0.3333, 0.6667, 0.1875], ["N", 0.3333, 0.1667, 0.1875], ["N", 0.5, 0.5, 0.1875], ["N", 0.6667, 0.8333, 0.1875], ["N", 0.5, 0.0, 0.1875], ["N", 0.6667, 0.3333, 0.1875], ["N", 0.8333, 0.6667, 0.1875], ["N", 0.8333, 0.1667, 0.1875], ["Ga", 0.0, 0.5, 0.231], ["Ga", 0.1667, 0.8333, 0.231], ["Ga", 0.0, 0.0, 0.231], ["Ga", 0.1667, 0.3333, 0.231], ["Ga", 0.3333, 0.6667, 0.231], ["Ga", 0.3333, 0.1667, 0.231], ["Ga", 0.5, 0.5, 0.231], ["Ga", 0.6667, 0.8333, 0.231], ["Ga", 0.5, 0.0, 0.231], ["Ga", 0.6667, 0.3333, 0.231], ["Ga", 0.8333, 0.6667, 0.231], ["Ga", 0.8333, 0.1667, 0.231], ["N", 0.1667, 0.6667, 0.2452], ["N", 0.3333, 1.0, 0.2452], ["N", 0.1667, 0.1667, 0.2452], ["N", 0.3333, 0.5, 0.2452], ["N", 0.5, 0.8333, 0.2452], ["N", 0.5, 0.3333, 0.2452], ["N", 0.6667, 0.6667, 0.2452], ["N", 0.8333, 1.0, 0.2452], ["N", 0.6667, 0.1667, 0.2452], ["N", 0.8333, 0.5, 0.2452], ["N", 0.0, 0.8333, 0.2452], ["N", 1.0, 0.3333, 0.2452], ["H", 0.3333, 1.0, 0.2679], ["H", 0.1667, 0.1667, 0.2679], ["H", 0.3333, 0.5, 0.2679], ["H", 0.5, 0.8333, 0.2679], ["H", 0.6667, 0.6667, 0.2679], ["H", 0.6667, 0.1667, 0.2679], ["H", 0.8333, 0.5, 0.2679], ["H", 0.0, 0.8333, 0.2679], ["H", 1.0, 0.3333, 0.2679], ["O", 0.8157, 0.6588, 0.6648], ["O", 0.5222, 0.0314, 0.9608], ["Lu", 0.4589, 0.9464, 0.7556], ["Lu", 0.1186, 0.6851, 0.8131], ["Lu", 0.3544, 0.3612, 0.6891], ["O", 0.9912, 0.9943, 0.9567], ["Lu", 0.6491, 0.7605, 0.8669], ["O", 0.2569, 0.5125, 0.9027], ["Lu", 0.6802, 0.2265, 0.9302], ["Lu", 0.8035, 0.8641, 0.9316], ["Lu", 0.4578, 0.8927, 0.8221], ["Lu", 0.0368, 0.3467, 0.6955], ["O", 0.8371, 0.2005, 0.958], ["O", 0.826, 0.3318, 0.7198], ["O", 0.7091, 0.4161, 0.9001], ["O", 0.9941, 0.5001, 0.6669], ["O", 0.9656, 0.6676, 0.7214], ["Lu", 0.3032, 0.5815, 0.7484], ["O", 0.1769, 0.3391, 0.6651], ["O", 0.6443, 0.035, 0.793], ["O", 0.0127, 0.5196, 0.9587], ["O", 0.6565, 0.3563, 0.9604], ["O", 0.1159, 0.5285, 0.7232], ["O", 0.8182, 0.8169, 0.7839], ["Lu", 0.8129, 0.1453, 0.7577], ["O", 0.1047, 0.5234, 0.8485], ["O", 0.2378, 0.3807, 0.7273], ["O", 0.823, 0.2825, 0.8426], ["O", 0.4945, 0.5247, 0.6618], ["O", 0.1754, 0.8514, 0.6636], ["O", 0.0461, 0.2059, 0.9039], ["O", 0.3245, 0.2597, 0.8906], ["O", 0.4692, 0.1019, 0.8323], ["O", 0.0576, 0.9802, 0.7216], ["Lu", 0.0277, 0.352, 0.9362], ["O", 0.2935, 0.8719, 0.7912], ["O", 0.4972, 0.6801, 0.7192], ["Lu", 0.4404, 0.448, 0.8104], ["O", 0.3227, 0.2583, 0.783], ["O", 0.8494, 0.1632, 0.6674], ["O", 0.8118, 0.6672, 0.9593], ["O", 0.4927, 0.0954, 0.9042], ["O", 0.4577, 0.7624, 0.8573], ["O", 0.1341, 0.5376, 0.7835], ["Lu", 0.9603, 0.5054, 0.7536], ["O", 0.5087, 0.0054, 0.6653], ["Lu", 0.6429, 0.5079, 0.9319], ["Lu", 0.6652, 0.2401, 0.8079], ["O", 0.4748, 0.5025, 0.9589], ["O", 0.6038, 0.6001, 0.8363], ["Lu", 0.3051, 0.068, 0.799], ["O", 0.1631, 0.0251, 0.8382], ["O", 0.934, 0.6397, 0.8415], ["O", 0.2456, 0.8221, 0.8508], ["O", 0.0614, 0.6481, 0.8957], ["O", 0.986, 0.1568, 0.7845], ["O", 0.3116, 0.6744, 0.6652], ["Lu", 0.178, 0.1494, 0.9317], ["O", 0.0322, 0.0147, 0.6634], ["O", 0.6752, 0.3233, 0.6638], ["Lu", 0.0001, 0.6913, 0.9372], ["O", 0.8969, 0.7697, 0.9055], ["Lu", 0.484, 0.8254, 0.689], ["Lu", 0.2093, 0.028, 0.6871], ["O", 0.0954, 0.981, 0.779], ["Lu", 0.6223, 0.7525, 0.7598], ["Lu", 0.504, 0.3396, 0.7523], ["Lu", 0.4435, 0.6521, 0.9344], ["Lu", 0.1524, 0.6888, 0.6912], ["Lu", 0.651, 0.6556, 0.6911], ["O", 0.4571, 0.7714, 0.779], ["O", 0.3275, 0.8104, 0.7215], ["Lu", 0.0353, 0.3488, 0.8142], ["O", 0.9597, 0.6697, 0.7808], ["O", 0.8682, 0.8539, 0.8433], ["Lu", 0.8092, 0.4942, 0.6905], ["O", 0.9588, 0.1614, 0.7236], ["O", 0.3486, 0.7832, 0.9189], ["Zr", 0.2538, 0.6768, 0.8794], ["O", 0.2002, 0.9691, 0.9044], ["O", 0.679, 0.8464, 0.6674], ["O", 0.788, 0.8095, 0.7253], ["O", 0.0093, 0.1707, 0.8433], ["Lu", 0.1491, 0.1777, 0.7488], ["O", 0.8721, 0.307, 0.9031], ["O", 0.6231, 0.4711, 0.7151], ["Lu", 0.0379, 0.8275, 0.8703], ["Lu", 0.2078, 0.34, 0.8728], ["Zr", 0.3522, 0.9632, 0.9353], ["Lu", 0.8633, 0.1469, 0.8763], ["Lu", 0.3568, 0.1033, 0.8726], ["O", 0.8584, 0.3254, 0.7819], ["Lu", 0.88, 0.99, 0.6931], ["O", 0.3308, 0.197, 0.7218], ["O", 0.2506, 0.402, 0.8279], ["O", 0.3437, 0.199, 0.6617], ["Zr", 0.9909, 0.0122, 0.8156], ["O", 0.4893, 0.5403, 0.7688], ["O", 0.6, 0.6585, 0.9081], ["Lu", 0.6798, 0.1649, 0.6886], ["O", 0.6386, 0.0073, 0.725], ["O", 0.1767, 0.8313, 0.9615], ["O", 0.4985, 0.1519, 0.7684], ["O", 0.1707, 0.3117, 0.9597], ["Lu", 0.7842, 0.6396, 0.8126], ["O", 0.3255, 0.127, 0.9584], ["O", 0.6378, 0.42, 0.7971], ["Lu", 0.8836, 0.4632, 0.8722], ["O", 0.6238, 0.8091, 0.9597], ["O", 0.749, 0.9488, 0.894], ["Zr", 0.9539, 0.8158, 0.7496]]}, "structure_after_r2scan": {"lattice_angstrom": [[9.567, 5.524, 0.0], [-9.567, 5.524, 0.0], [0.0, 0.0, 44.98]], "sites_fractional": [["Ga", 0.9993, 0.4984, 0.6247], ["Ga", 0.1662, 0.8327, 0.6216], ["Ga", 0.0092, 0.0016, 0.6235], ["Ga", 0.1694, 0.3329, 0.6236], ["Ga", 0.3302, 0.6642, 0.624], ["Ga", 0.3364, 0.169, 0.6218], ["Ga", 0.5002, 0.5017, 0.6217], ["Ga", 0.6695, 0.8347, 0.6246], ["Ga", 0.5012, 0.001, 0.6232], ["Ga", 0.6674, 0.3315, 0.6231], ["Ga", 0.8328, 0.6672, 0.6241], ["Ga", 0.8387, 0.1656, 0.6247], ["N", 0.1645, 0.6639, 0.6092], ["N", 0.3354, 0.0006, 0.6088], ["N", 0.1697, 0.1687, 0.6083], ["N", 0.3322, 0.5007, 0.6088], ["N", 0.501, 0.832, 0.6103], ["N", 0.5041, 0.3358, 0.6087], ["N", 0.6682, 0.6696, 0.6092], ["N", 0.8379, 0.9995, 0.6105], ["N", 0.6716, 0.1657, 0.6095], ["N", 0.8346, 0.5005, 0.6099], ["N", 0.9985, 0.8315, 0.6088], ["N", 0.0014, 0.3333, 0.6103], ["Ga", 0.1662, 0.6657, 0.5661], ["Ga", 0.3339, 0.0002, 0.5657], ["Ga", 0.1667, 0.1671, 0.5656], ["Ga", 0.3327, 0.5001, 0.5659], ["Ga", 0.5002, 0.8328, 0.5666], ["Ga", 0.5009, 0.3338, 0.5657], ["Ga", 0.6674, 0.6676, 0.5661], ["Ga", 0.8339, 0.9999, 0.5666], ["Ga", 0.6677, 0.1666, 0.5662], ["Ga", 0.8339, 0.5005, 0.5665], ["Ga", 0.9992, 0.8329, 0.5659], ["Ga", 0.0001, 0.3335, 0.5666], ["N", 0.0, 0.5, 0.5518], ["N", 0.1667, 0.8333, 0.5518], ["N", 0.0, 0.0, 0.5518], ["N", 0.1667, 0.3333, 0.5518], ["N", 0.3333, 0.6667, 0.5518], ["N", 0.3333, 0.1667, 0.5518], ["N", 0.5, 0.5, 0.5518], ["N", 0.6667, 0.8333, 0.5518], ["N", 0.5, 0.0, 0.5518], ["N", 0.6667, 0.3333, 0.5518], ["N", 0.8333, 0.6667, 0.5518], ["N", 0.8333, 0.1667, 0.5518], ["Ga", 0.0, 0.5, 0.5083], ["Ga", 0.1667, 0.8333, 0.5083], ["Ga", 0.0, 0.0, 0.5083], ["Ga", 0.1667, 0.3333, 0.5083], ["Ga", 0.3333, 0.6667, 0.5083], ["Ga", 0.3333, 0.1667, 0.5083], ["Ga", 0.5, 0.5, 0.5083], ["Ga", 0.6667, 0.8333, 0.5083], ["Ga", 0.5, 0.0, 0.5083], ["Ga", 0.6667, 0.3333, 0.5083], ["Ga", 0.8333, 0.6667, 0.5083], ["Ga", 0.8333, 0.1667, 0.5083], ["N", 0.1667, 0.6667, 0.4941], ["N", 0.3333, 1.0, 0.4941], ["N", 0.1667, 0.1667, 0.4941], ["N", 0.3333, 0.5, 0.4941], ["N", 0.5, 0.8333, 0.4941], ["N", 0.5, 0.3333, 0.4941], ["N", 0.6667, 0.6667, 0.4941], ["N", 0.8333, 1.0, 0.4941], ["N", 0.6667, 0.1667, 0.4941], ["N", 0.8333, 0.5, 0.4941], ["N", 0.0, 0.8333, 0.4941], ["N", 1.0, 0.3333, 0.4941], ["Ga", 0.1667, 0.6667, 0.4506], ["Ga", 0.3333, 1.0, 0.4506], ["Ga", 0.1667, 0.1667, 0.4506], ["Ga", 0.3333, 0.5, 0.4506], ["Ga", 0.5, 0.8333, 0.4506], ["Ga", 0.5, 0.3333, 0.4506], ["Ga", 0.6667, 0.6667, 0.4506], ["Ga", 0.8333, 1.0, 0.4506], ["Ga", 0.6667, 0.1667, 0.4506], ["Ga", 0.8333, 0.5, 0.4506], ["Ga", 0.0, 0.8333, 0.4506], ["Ga", 1.0, 0.3333, 0.4506], ["N", 0.0, 0.5, 0.4363], ["N", 0.1667, 0.8333, 0.4363], ["N", 0.0, 0.0, 0.4363], ["N", 0.1667, 0.3333, 0.4363], ["N", 0.3333, 0.6667, 0.4363], ["N", 0.3333, 0.1667, 0.4363], ["N", 0.5, 0.5, 0.4363], ["N", 0.6667, 0.8333, 0.4363], ["N", 0.5, 0.0, 0.4363], ["N", 0.6667, 0.3333, 0.4363], ["N", 0.8333, 0.6667, 0.4363], ["N", 0.8333, 0.1667, 0.4363], ["Ga", 0.0, 0.5, 0.3928], ["Ga", 0.1667, 0.8333, 0.3928], ["Ga", 0.0, 0.0, 0.3928], ["Ga", 0.1667, 0.3333, 0.3928], ["Ga", 0.3333, 0.6667, 0.3928], ["Ga", 0.3333, 0.1667, 0.3928], ["Ga", 0.5, 0.5, 0.3928], ["Ga", 0.6667, 0.8333, 0.3928], ["Ga", 0.5, 0.0, 0.3928], ["Ga", 0.6667, 0.3333, 0.3928], ["Ga", 0.8333, 0.6667, 0.3928], ["Ga", 0.8333, 0.1667, 0.3928], ["N", 0.1667, 0.6667, 0.3786], ["N", 0.3333, 1.0, 0.3786], ["N", 0.1667, 0.1667, 0.3786], ["N", 0.3333, 0.5, 0.3786], ["N", 0.5, 0.8333, 0.3786], ["N", 0.5, 0.3333, 0.3786], ["N", 0.6667, 0.6667, 0.3786], ["N", 0.8333, 1.0, 0.3786], ["N", 0.6667, 0.1667, 0.3786], ["N", 0.8333, 0.5, 0.3786], ["N", 0.0, 0.8333, 0.3786], ["N", 1.0, 0.3333, 0.3786], ["H", 0.3333, 1.0, 0.3559], ["H", 0.1667, 0.1667, 0.3559], ["H", 0.3333, 0.5, 0.3559], ["H", 0.5, 0.8333, 0.3559], ["H", 0.6667, 0.6667, 0.3559], ["H", 0.6667, 0.1667, 0.3559], ["H", 0.8333, 0.5, 0.3559], ["H", 0.0, 0.8333, 0.3559], ["H", 1.0, 0.3333, 0.3559], ["Ga", 0.9981, 0.4987, 0.9995], ["Ga", 0.1686, 0.836, 0.0022], ["Ga", 0.9983, 0.9981, 0.9979], ["Ga", 0.1667, 0.3264, 0.9999], ["Ga", 0.3302, 0.6668, 0.0096], ["Ga", 0.3345, 0.1617, 0.9985], ["Ga", 0.4966, 0.4972, 0.9992], ["Ga", 0.6606, 0.8294, 0.9993], ["Ga", 0.5053, 0.0064, 0.0011], ["Ga", 0.6645, 0.3348, 0.0005], ["Ga", 0.8277, 0.6645, 0.0005], ["Ga", 0.8328, 0.1689, 0.9982], ["N", 0.1627, 0.6653, 0.0157], ["N", 0.3362, 0.9996, 0.0154], ["N", 0.1664, 0.1605, 0.0139], ["N", 0.3306, 0.4983, 0.0145], ["N", 0.4987, 0.8352, 0.015], ["N", 0.4952, 0.3314, 0.0142], ["N", 0.6619, 0.6644, 0.0146], ["N", 0.8303, 0.9987, 0.0125], ["N", 0.6702, 0.1712, 0.015], ["N", 0.8336, 0.5008, 0.0144], ["N", 0.9976, 0.832, 0.0139], ["N", 0.0024, 0.3337, 0.0138], ["Ga", 0.1636, 0.6662, 0.0591], ["Ga", 0.3342, 0.001, 0.058], ["Ga", 0.1667, 0.1648, 0.0571], ["Ga", 0.3331, 0.4971, 0.0585], ["Ga", 0.5025, 0.8362, 0.0588], ["Ga", 0.499, 0.3324, 0.0573], ["Ga", 0.6661, 0.6663, 0.0575], ["Ga", 0.8337, 0.0006, 0.0565], ["Ga", 0.6682, 0.1682, 0.0577], ["Ga", 0.8332, 0.5, 0.0575], ["Ga", 0.9989, 0.8336, 0.0573], ["Ga", 0.0, 0.3331, 0.057], ["N", 0.0, 0.5, 0.072], ["N", 0.1667, 0.8333, 0.072], ["N", 0.0, 0.0, 0.072], ["N", 0.1667, 0.3333, 0.072], ["N", 0.3333, 0.6667, 0.072], ["N", 0.3333, 0.1667, 0.072], ["N", 0.5, 0.5, 0.072], ["N", 0.6667, 0.8333, 0.072], ["N", 0.5, 0.0, 0.072], ["N", 0.6667, 0.3333, 0.072], ["N", 0.8333, 0.6667, 0.072], ["N", 0.8333, 0.1667, 0.072], ["Ga", 0.0, 0.5, 0.1155], ["Ga", 0.1667, 0.8333, 0.1155], ["Ga", 0.0, 0.0, 0.1155], ["Ga", 0.1667, 0.3333, 0.1155], ["Ga", 0.3333, 0.6667, 0.1155], ["Ga", 0.3333, 0.1667, 0.1155], ["Ga", 0.5, 0.5, 0.1155], ["Ga", 0.6667, 0.8333, 0.1155], ["Ga", 0.5, 0.0, 0.1155], ["Ga", 0.6667, 0.3333, 0.1155], ["Ga", 0.8333, 0.6667, 0.1155], ["Ga", 0.8333, 0.1667, 0.1155], ["N", 0.1667, 0.6667, 0.1297], ["N", 0.3333, 1.0, 0.1297], ["N", 0.1667, 0.1667, 0.1297], ["N", 0.3333, 0.5, 0.1297], ["N", 0.5, 0.8333, 0.1297], ["N", 0.5, 0.3333, 0.1297], ["N", 0.6667, 0.6667, 0.1297], ["N", 0.8333, 1.0, 0.1297], ["N", 0.6667, 0.1667, 0.1297], ["N", 0.8333, 0.5, 0.1297], ["N", 0.0, 0.8333, 0.1297], ["N", 1.0, 0.3333, 0.1297], ["Ga", 0.1667, 0.6667, 0.1732], ["Ga", 0.3333, 1.0, 0.1732], ["Ga", 0.1667, 0.1667, 0.1732], ["Ga", 0.3333, 0.5, 0.1732], ["Ga", 0.5, 0.8333, 0.1732], ["Ga", 0.5, 0.3333, 0.1732], ["Ga", 0.6667, 0.6667, 0.1732], ["Ga", 0.8333, 1.0, 0.1732], ["Ga", 0.6667, 0.1667, 0.1732], ["Ga", 0.8333, 0.5, 0.1732], ["Ga", 0.0, 0.8333, 0.1732], ["Ga", 1.0, 0.3333, 0.1732], ["N", 0.0, 0.5, 0.1875], ["N", 0.1667, 0.8333, 0.1875], ["N", 0.0, 0.0, 0.1875], ["N", 0.1667, 0.3333, 0.1875], ["N", 0.3333, 0.6667, 0.1875], ["N", 0.3333, 0.1667, 0.1875], ["N", 0.5, 0.5, 0.1875], ["N", 0.6667, 0.8333, 0.1875], ["N", 0.5, 0.0, 0.1875], ["N", 0.6667, 0.3333, 0.1875], ["N", 0.8333, 0.6667, 0.1875], ["N", 0.8333, 0.1667, 0.1875], ["Ga", 0.0, 0.5, 0.231], ["Ga", 0.1667, 0.8333, 0.231], ["Ga", 0.0, 0.0, 0.231], ["Ga", 0.1667, 0.3333, 0.231], ["Ga", 0.3333, 0.6667, 0.231], ["Ga", 0.3333, 0.1667, 0.231], ["Ga", 0.5, 0.5, 0.231], ["Ga", 0.6667, 0.8333, 0.231], ["Ga", 0.5, 0.0, 0.231], ["Ga", 0.6667, 0.3333, 0.231], ["Ga", 0.8333, 0.6667, 0.231], ["Ga", 0.8333, 0.1667, 0.231], ["N", 0.1667, 0.6667, 0.2452], ["N", 0.3333, 1.0, 0.2452], ["N", 0.1667, 0.1667, 0.2452], ["N", 0.3333, 0.5, 0.2452], ["N", 0.5, 0.8333, 0.2452], ["N", 0.5, 0.3333, 0.2452], ["N", 0.6667, 0.6667, 0.2452], ["N", 0.8333, 1.0, 0.2452], ["N", 0.6667, 0.1667, 0.2452], ["N", 0.8333, 0.5, 0.2452], ["N", 0.0, 0.8333, 0.2452], ["N", 1.0, 0.3333, 0.2452], ["H", 0.3333, 1.0, 0.2679], ["H", 0.1667, 0.1667, 0.2679], ["H", 0.3333, 0.5, 0.2679], ["H", 0.5, 0.8333, 0.2679], ["H", 0.6667, 0.6667, 0.2679], ["H", 0.6667, 0.1667, 0.2679], ["H", 0.8333, 0.5, 0.2679], ["H", 0.0, 0.8333, 0.2679], ["H", 1.0, 0.3333, 0.2679], ["O", 0.8076, 0.6514, 0.6649], ["O", 0.5253, 0.0281, 0.9608], ["Lu", 0.4501, 0.9395, 0.7538], ["Lu", 0.1186, 0.6751, 0.8131], ["Lu", 0.3485, 0.3424, 0.6883], ["O", 0.9932, 0.9895, 0.9566], ["Lu", 0.6493, 0.7542, 0.8665], ["O", 0.2571, 0.5069, 0.903], ["Lu", 0.6824, 0.2223, 0.9304], ["Lu", 0.8047, 0.8594, 0.9315], ["Lu", 0.4585, 0.8838, 0.8206], ["Lu", 0.04, 0.3407, 0.696], ["O", 0.8409, 0.2004, 0.9582], ["O", 0.8327, 0.3287, 0.7196], ["O", 0.7133, 0.4116, 0.9005], ["O", 0.9944, 0.4934, 0.6668], ["O", 0.9662, 0.6585, 0.7213], ["Lu", 0.3026, 0.555, 0.751], ["O", 0.1757, 0.3324, 0.6645], ["O", 0.647, 0.026, 0.7933], ["O", 0.0156, 0.5181, 0.9587], ["O", 0.6567, 0.3516, 0.9604], ["O", 0.1305, 0.5307, 0.7235], ["O", 0.8135, 0.8022, 0.7833], ["Lu", 0.8114, 0.1368, 0.7574], ["O", 0.1074, 0.5159, 0.8489], ["O", 0.2331, 0.3638, 0.7266], ["O", 0.8266, 0.277, 0.8424], ["O", 0.4895, 0.5094, 0.662], ["O", 0.1617, 0.8344, 0.6619], ["O", 0.0489, 0.2009, 0.9037], ["O", 0.3268, 0.254, 0.8901], ["O", 0.4685, 0.092, 0.832], ["O", 0.0593, 0.9676, 0.7217], ["Lu", 0.0321, 0.3516, 0.9359], ["O", 0.29, 0.8629, 0.7907], ["O", 0.4872, 0.6771, 0.7197], ["Lu", 0.442, 0.4358, 0.8108], ["O", 0.3217, 0.2484, 0.7826], ["O", 0.8532, 0.1586, 0.6671], ["O", 0.8155, 0.6643, 0.9592], ["O", 0.4946, 0.0913, 0.9041], ["O", 0.4579, 0.7559, 0.8565], ["O", 0.1347, 0.5259, 0.7841], ["Lu", 0.966, 0.4988, 0.7532], ["O", 0.5166, 0.0066, 0.6639], ["Lu", 0.6471, 0.5047, 0.9319], ["Lu", 0.6654, 0.2312, 0.8079], ["O", 0.4775, 0.4988, 0.9589], ["O", 0.604, 0.5913, 0.8365], ["Lu", 0.3027, 0.0582, 0.7993], ["O", 0.1629, 0.0178, 0.8385], ["O", 0.9349, 0.6327, 0.8414], ["O", 0.244, 0.8145, 0.8507], ["O", 0.0626, 0.6427, 0.8958], ["O", 0.9844, 0.1466, 0.7844], ["O", 0.3158, 0.6749, 0.6648], ["Lu", 0.1791, 0.1435, 0.9315], ["O", 0.0379, 0.0069, 0.6639], ["O", 0.6779, 0.3191, 0.6637], ["Lu", 0.0056, 0.6917, 0.937], ["O", 0.897, 0.7644, 0.9054], ["Lu", 0.4845, 0.8287, 0.6889], ["Lu", 0.2208, 0.0076, 0.6893], ["O", 0.092, 0.9688, 0.7794], ["Lu", 0.6195, 0.7475, 0.7597], ["Lu", 0.5044, 0.3298, 0.7522], ["Lu", 0.4434, 0.645, 0.934], ["Lu", 0.1531, 0.6825, 0.6906], ["Lu", 0.6412, 0.6465, 0.6914], ["O", 0.4501, 0.7634, 0.7772], ["O", 0.3243, 0.8568, 0.7152], ["Lu", 0.0317, 0.3385, 0.8145], ["O", 0.9595, 0.6591, 0.7807], ["O", 0.8668, 0.8459, 0.8429], ["Lu", 0.8088, 0.4909, 0.6907], ["O", 0.9579, 0.1507, 0.7234], ["O", 0.3509, 0.7788, 0.9188], ["Zr", 0.2549, 0.6722, 0.8793], ["O", 0.2008, 0.9619, 0.9047], ["O", 0.6759, 0.8402, 0.6672], ["O", 0.7854, 0.8002, 0.725], ["O", 0.0121, 0.164, 0.8434], ["Lu", 0.1463, 0.1624, 0.7486], ["O", 0.8738, 0.3005, 0.9031], ["O", 0.6236, 0.4667, 0.7155], ["Lu", 0.037, 0.8206, 0.87], ["Lu", 0.2103, 0.3354, 0.8725], ["Zr", 0.3557, 0.9585, 0.9352], ["Lu", 0.8664, 0.1405, 0.8765], ["Lu", 0.3569, 0.0953, 0.8724], ["O", 0.8586, 0.3176, 0.7816], ["Lu", 0.8828, 0.9805, 0.6926], ["O", 0.3343, 0.187, 0.7223], ["O", 0.2521, 0.3939, 0.8273], ["O", 0.3405, 0.1796, 0.6621], ["Zr", 0.991, 0.0048, 0.8157], ["O", 0.4868, 0.5314, 0.7691], ["O", 0.5999, 0.6526, 0.9078], ["Lu", 0.6856, 0.1619, 0.6885], ["O", 0.6362, 0.0003, 0.7251], ["O", 0.1825, 0.8277, 0.9618], ["O", 0.5007, 0.1437, 0.7687], ["O", 0.1716, 0.307, 0.9596], ["Lu", 0.7839, 0.6294, 0.8124], ["O", 0.327, 0.1239, 0.9584], ["O", 0.6365, 0.4099, 0.7973], ["Lu", 0.8867, 0.4574, 0.8725], ["O", 0.6246, 0.8052, 0.9594], ["O", 0.7505, 0.9428, 0.8938], ["Zr", 0.9506, 0.8038, 0.7493]]}, "definitions": "The barrier for holes is the channel's valence edge less the insulator's, and that for electrons is the insulator's conduction edge less the channel's. By our own rule, the glass's valence edge passes over one filled level for every 20 anions, which in oxides usually puts it 0.2 to 0.7 eV under the highest, and with nitrogen can put it further. Its conduction edge passes over up to as many empty levels that are spread over fewer than ten atoms.", "run_times": ["r²SCAN and HSE06 on the channel's crystal (4 atoms): 11 s on 16 vCPUs (Intel Xeon).", "melt, quench and vibrations of the glass with PET-MAD, 6 runs (102 atoms): 1,187 to 1,775 s each on 4 vCPUs (AMD EPYC, Intel Xeon).", "r²SCAN relaxation of the glass in the DFT code, 6 runs (102 atoms): 189 to 896 s each on 16 vCPUs (AMD EPYC).", "levels of the glass in the DFT code, once with HSE06 and twice with dielectric-dependent PBE0, 6 runs (102 atoms): 499 to 1,055 s each on 16 vCPUs (AMD EPYC, Intel Xeon).", "melt and quench of the insulator on the channel with PET-MAD, 10 runs (279 atoms): 718 to 1,921 s each on 16 vCPUs (AMD EPYC, Intel Xeon).", "r²SCAN relaxation of the stack in the DFT code, 10 runs (369 atoms): 436 to 735 s each on 16 vCPUs (AMD EPYC, Intel Xeon)."]}